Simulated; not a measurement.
{"formula": "AuRuTe4", "space_group": "P2/m", "property": "surface energy and work function", "of": {"face": "(1 0 0)", "termination": "Te, with Te at 0.30 Å and AuRu at 1.53 Å beneath it as cut"}, "method": {"name": "r²SCAN+rVV10 on a slab", "program": "dft", "known_error": "In our r²SCAN tests, work functions were 0.2 eV too low on average and up to 0.7 (37 faces of 16 crystals), and five elements' mean surface energies within 21% of measurement; compounds' are untested."}, "notes": ["The surface stress is rough: in our test on one face of a metal, it went from 0.8 to 1.9 N/m with the mesh and the thickness.", "The cut breaks 3.4 Te–Te (2.85 Å) bonds per nm², for the two new faces together.", "The slab is bare and stoichiometric. A learned potential (PET-OMat) chose its cut and starting positions, from which r²SCAN+rVV10 relaxed it. A reconstruction may have been missed, and no other thickness was tried.", "The values leave out spin–orbit coupling."], "values": {"surface_energy_J_per_m2": 0.57, "work_function_eV": 5.15, "tensile_surface_stress_averaged_over_directions_N_per_m": 0.8, "outer_atoms_move_out_from_slab_middle_A": {"Te": 0.14}}, "structure": {"cell": {"a": 5.333, "b": 4.032, "c": 7.322, "beta": 90.88}, "sites": [["Au", "1a", 0, 0, 0], ["Ru", "1f", 0, 0.5, 0.5], ["Te", "2m", 0.2866, 0, 0.6151], ["Te", "2n", 0.2295, 0.5, 0.181]], "relaxed_in": "r²SCAN+rVV10", "starting_structure": "a calculated one, made by putting other elements into a structure from the Materials Project or the Crystallography Open Database and relaxing it with the learned potential PET-OMat", "slab": {"atoms": 18, "thickness_A": 16.0, "surface_cell": {"a": 4.03, "b": 7.32, "gamma": 90.0}}}, "ground_state": {"method": "r²SCAN+rVV10", "program": "dft", "energy_above_hull_meV_per_atom": 67, "magnetic_order": "none"}, "run_times": {"this_property": ["The learned potential PET-OMat, first guess at the structure, which DFT may not use (6 atoms): 9 s on 4 vCPUs (AMD EPYC).", "The learned potential PET-OMat, screening and relaxations of candidate slabs, 3 runs (at most 112 atoms): from 38 s (1 face) to 4.1 min (13 faces) on 16 vCPUs (AMD EPYC), summing to 5.9 min.", "r²SCAN+rVV10 relaxation in a fixed cell, 4 runs (cell with vacuum): from 16 s (12 atoms, 63 k-points, 6 steps) to 2.1 min (24 atoms, 36 k-points, 9 steps) on 16 vCPUs, summing to 5.2 min.", "r²SCAN+rVV10 single point, 8 runs: from 12 s (12 atoms, 154 k-points, cell with vacuum) to 61 s (24 atoms, 81 k-points, cell with vacuum) on 16 vCPUs, summing to 4.6 min.", "Together these used 4.2 vCPU-hours.", "These runs were for 4 cuts of its faces together."]}}